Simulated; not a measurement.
{"formula": "AlPO4", "space_group": "C2", "property": "elastic stiffness", "method": {"name": "r²SCAN, from the stresses under strains of about 1% with the atoms relaxed, at 0 K", "program": "dft", "known_error": "In our tests of r²SCAN on semiconductors and insulators without moments, the bulk modulus was typically 6% from the measured one (167 crystals), and the shear modulus 4%, mostly too high (57)."}, "notes": ["The constants are the independent ones, in Voigt's notation, with x along a and y in the plane of a and b.", "The first three moduli are a polycrystal's, as Hill's means of Reuss's and Voigt's bounds, and they give the sound speeds and the Debye temperature. The hydrostatic bulk modulus is a single crystal's, in the limit of zero pressure. The minimum conductivity is Cahill's estimate of what vibrations alone would carry in the same solid fully disordered, at high temperature, and isn't the crystal's.", "An elastically stable crystal can still have unstable vibrations.", "The remaining notes are on the crystal's structure and ground state.", "A real form can lie above another if it is made at high pressure or temperature. DFT can also misrank two forms, as r²SCAN puts rutile above anatase, and hcp Co above bcc.", "The gap in r²SCAN is typically 20 to 30% too narrow, by our tests."], "caution": "Some of these results are doubtful; see the notes after them.", "values": {"bulk_modulus_GPa": 11.3, "shear_modulus_GPa": 17.1, "young_modulus_GPa": 34.1, "poisson_ratio": 0.0, "elastically_stable": true, "elastic_constants_GPa": {"C11": 20.0, "C12": 5.7, "C13": 4.5, "C22": 45.5, "C23": -5.6, "C33": 32.3, "C44": 10.2, "C55": 35.7, "C66": 24.4, "C15": -10.5, "C25": 5.8, "C35": -4.8, "C46": 0.6}, "density_g_per_cm3": 2.09, "hydrostatic_bulk_modulus_GPa": 10.7, "bulk_modulus_bounds_GPa": [10.7, 11.9], "shear_modulus_bounds_GPa": [13.9, 20.3], "universal_anisotropy_index": 2.4, "bulk_over_shear_modulus": 0.66, "young_moduli_along_x_y_z_GPa": [15.2, 40.1, 30.2], "linear_compressibilities_along_x_y_z_per_TPa": [45.8, 18.1, 29.9], "longitudinal_sound_speed_km_per_s": 4.04, "transverse_sound_speed_km_per_s": 2.86, "mean_sound_speed_km_per_s": 3.1, "debye_temperature_K": 365, "minimum_lattice_thermal_conductivity_W_per_m_K": 0.85}, "measured": ["Measured on AlPO4 (α-quartz type, P3121): Debye temperature 492.5 K (298 K, from elastic constants, ultrasonic pulse).", "Measured on AlPO4 (α-quartz type, P3121): Poisson's ratio 0.09 (298 K, Hill average from single-crystal constants, ultrasonic pulse).", "Measured on AlPO4 (berlinite, P3121): bulk modulus 29.3 GPa (single crystal, 298 K, adiabatic).", "Measured on AlPO4 (α-quartz type, P3121): bulk modulus 29.3 GPa (298 K, adiabatic, Hill average from single-crystal constants, ultrasonic pulse).", "Measured on AlPO4 (phase not stated): bulk modulus 36 GPa.", "Measured on AlPO4 (berlinite (α-quartz type), P3121): density 2.618 g/cm³ (298 K, X-ray diffraction).", "Measured on AlPO4 (trigonal, P3121): density 2.56 g/cm³ (single crystal, 298 K).", "Measured on AlPO4 (phase not stated): density 2618 kg/m³, or 2.618 g/cm³ (single crystal).", "Measured on AlPO4 (α-quartz type, P3121): longitudinal speed of sound 5.29 km/s (298 K, Hill average from single-crystal constants, ultrasonic pulse).", "Measured on AlPO4 (berlinite, P3121): shear modulus 33 GPa (single crystal, 298 K, isotropic average).", "Measured on AlPO4 (berlinite, P3121): shear modulus 33 GPa (298 K, isotropic average, constant electric field).", "Measured on AlPO4 (α-quartz type, P3121): transverse speed of sound 3.55 km/s (298 K, Hill average from single-crystal constants, ultrasonic pulse)."], "structure": {"cell": {"a": 16.654, "b": 5.137, "c": 13.597, "beta": 91.37}, "sites": [["Al", "4c", 0.0494, 0, 0.2313], ["Al", "4c", 0.1481, 0.6058, 0.5367], ["Al", "4c", 0.168, 0.4881, 0.9146], ["P", "4c", 0.054, 0.4998, 0.7307], ["P", "4c", 0.1458, 0.9886, 0.0388], ["P", "4c", 0.165, 0.1054, 0.4127], ["O", "4c", 0.014, 0.6831, 0.2419], ["O", "4c", 0.0262, 0.2185, 0.7412], ["O", "4c", 0.0769, 0.5488, 0.6245], ["O", "4c", 0.0806, 0.0503, 0.1117], ["O", "4c", 0.1321, 0.9152, 0.4884], ["O", "4c", 0.1274, 0.5463, 0.7981], ["O", "4c", 0.1335, 0.7125, 0.9997], ["O", "4c", 0.1315, 0.0431, 0.3105], ["O", "4c", 0.1398, 0.1786, 0.9524], ["O", "4c", 0.1401, 0.3811, 0.441], ["O", "4c", 0.2281, 0.013, 0.0907], ["O", "4c", 0.2437, 0.5829, 0.5902]], "relaxed_in": "r²SCAN", "starting_structure": "a calculated one from the Materials Project"}, "ground_state": {"method": "r²SCAN", "program": "dft", "energy_above_hull_meV_per_atom": 14, "magnetic_order": "none"}, "notes_on_the_results": {"notes": ["The crystal is so anisotropic that its polycrystal's shear modulus, and what follows from that, is only a rough guide.", "The remaining notes are on the crystal's structure and ground state.", "The crystal lies 14 meV per atom above another structure of this formula, a measured one (COD 9010367) in space group P3_121."]}, "run_times": {"this_property": ["r²SCAN relaxation in a fixed cell for the elastic constants, 9 runs (36 atoms, 40 k-points): from 16 s (2 steps) to 2.4 min (10 steps) on 16 vCPUs, summing to 11 min."]}}